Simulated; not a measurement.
{"step": "Si–H + H in a bond of the channel → bare Si + H₂, in a cell of charge −1", "site": "a dangling bond on Si, backed by three Si", "place": "0.6 Å into the Si from interface 1, the upper (001) face of Si under HfO₂", "stack": "HfO₂ on Si(001)", "series": ["H that takes the H off one passivated site (at H111, a dangling bond on Si, backed by three Si) in a stack of HfO₂ on Si(001), by that H", "the step X–H + H in a bond of the channel → bare X + H₂, in a cell of charge −1 (X is the site's own atom), at the dangling bonds in a stack of HfO₂ on Si(001)"], "model": "The clean cell has 237 atoms and is 10.9 × 10.9 Å in the plane. It repeats 17 Å of Si and 14 Å of amorphous HfO₂, with no vacuum. The cell is a periodic stack of 17 Å of Si(001), at its own r²SCAN lattice in the plane, and 14 Å of amorphous HfO₂, of about 10.0 g/cm³. The channel's two faces have 24 Si–O and 4 Si–H bonds, and 2 Si–Si between their own atoms. The film has just enough oxygen to close every shell. The learned potentials NEP89 and PET-MAD melted the film and cooled it over about 160 ps, with restraints that kept the faces' chosen bonds, the layers and a small dipole, and kept it from crystallising. It was chosen from several such quenches for a clean gap and a weak field in the channel, in r²SCAN. r²SCAN made and undid 24 defects in it, to let it settle, and relaxed its atoms and its period. A real interface has many local structures, and this is only one model.", "method": "Plane-wave PAW DFT in our DFT code, with waves that fade out about a cutoff of 510 eV and end at 561, the one k-point (¼, ¼, ¼) and 0.01 eV of Gaussian smearing. A model of springs sketched routes for this step, with its possible partners and the sides from which they meet. A learned potential followed those, and proposed 4 routes. The meta-GGA r²SCAN took a single point at each one's top, and relaxed the ends of each, with all atoms free in a fixed lattice. It ran a climbing-image nudged elastic band of five inner images on 2 of them, and the one with about the lowest top is given, with a preference for the named bonds and for low ends. The screened hybrid HSE06 then relaxed that route's ends and band again. The values in the double range-separated hybrid HISS are single points on HSE06's structures. A charge's periodic images are removed by this study's own solution of Komsa and Pasquarello's model for layered dielectrics. A band edge is the bulk's in the same functional, lined up by the potential in its layer. Every functional's start, top and end were solved with a search for lower electronic states. This is one step at one site of one model, and another mechanism can be lower. The energies have no vibrations, tunnelling or temperature.", "known_errors": "Against 10 measured activation energies of H₂'s reaction with dangling bonds and of the H's loss, with zero-point terms, HSE06 was 0.35 eV off on average (16% of their size). That missed our marks, but beat predicting no change between like cases. The others' mean misses were: HISS 0.36 eV (17%), r²SCAN 0.39 eV (18%). At the Si and Ge of a channel, its barriers counted from H₂ in the gas were on average 0.33 eV too low (21%), and its energies to free an H atom 0.48 eV too high (18%). Some of the measured barriers count from H₂ dissolved in the oxide, which could move that first error by 0.1 eV (6%) either way. Those are all in Si, SiGe, SiC or SiO₂, and no other material's, passivant's or step's energy was checked. This stack's HSE06 barrier for holes from Si into amorphous HfO₂, as a mean over its interfaces, is 0.20 eV (8%) under the median of 6 laboratories' measurements, which span 0.6 eV. This stack's HSE06 barrier for electrons from the valence edge of Si into amorphous HfO₂, as a mean over its interfaces, is 0.07 eV (2%) under one laboratory's measurement. In 162 cases drawn at random, a wider search from another seed found a top over 0.1 eV lower in r²SCAN for 11, by up to 1.05 eV (65% of its barrier). In 124 cases, VASP's r²SCAN barrier on the same structures differed by 0.01 eV on average (0.9%). A site alone was relaxed once from the clean stack's structure, with no search for lower forms. ", "notes": ["In r²SCAN another route's end, with the products placed otherwise, lies 0.19 eV under this one's, so the barrier from there is that much higher."], "conventions": "The reaction energy is the end's less the start's. Each is this route's own local minimum, with the reactants or the products side by side, and their lowest form can lie well under it. Atoms keep their numbers in the clean stack, but for added ones and the site's own H, which follow those, and z runs across the layers. Each near atom is given in one periodic image, so a bond may cross the cell's edge. An IAO charge is an atom's charge in our DFT code's intrinsic atomic orbitals. This thin cell's gap is wider than the bulk's, so it can hold a carrier on atoms that it would leave in a thick layer.", "bonds_in_HSE06": {"broken": ["Si97–H239", "Si100–H238", "Hf236–H239"], "formed": ["H238–H239"]}, "barrier_eV": {"HSE06": 0.87, "HISS": 1.06, "r²SCAN": 0.79}, "reverse_barrier_eV": {"HSE06": 0.72, "HISS": 0.84, "r²SCAN": 0.67}, "reaction_energy_eV": {"HSE06": 0.15, "HISS": 0.22, "r²SCAN": 0.12}, "eV over the neutral dangling bond alone, H₂ in the gas and an electron at the conduction edge of Si": {"start": {"HSE06": 0.12, "HISS": 0.06, "r²SCAN": 0.23}, "top": {"HSE06": 0.99, "HISS": 1.12, "r²SCAN": 1.03}, "end": {"HSE06": 0.27, "HISS": 0.28, "r²SCAN": 0.35}}, "agreement_of_the_functionals": {"spread_of_the_barrier": "0.27 eV, or 31% of HSE06's barrier", "all_give_the_reaction_energy_one_sign": true}, "paths": {"HSE06": {"distance_along_it_angstrom": [0.0, 0.63, 1.49, 2.15, 2.69, 3.51, 3.82], "uncorrected_energy_eV": [0.0, 0.11, 0.88, 0.4, 0.24, 0.17, 0.16], "lengths_angstrom": {"Si91–H239": [2.78, 2.72, 2.6, 2.8, 3.08, 3.55, 3.63], "Si97–H239": [1.64, 1.58, 1.83, 2.32, 2.66, 3.2, 3.3], "Si100–H238": [1.48, 1.49, 1.68, 2.06, 2.24, 2.31, 2.36], "Hf236–H239": [2.21, 2.43, 2.72, 2.62, 2.61, 2.77, 2.84], "H238–H239": [2.59, 2.09, 1.07, 0.76, 0.75, 0.75, 0.75]}}, "r²SCAN": {"distance_along_it_angstrom": [0.0, 0.44, 1.5, 2.09, 2.74, 3.32, 3.93], "uncorrected_energy_eV": [0.0, 0.04, 0.79, 0.41, 0.21, 0.14, 0.13], "lengths_angstrom": {"Si91–H239": [2.78, 2.75, 2.6, 2.77, 3.14, 3.48, 3.69], "Si97–H239": [1.64, 1.6, 1.81, 2.27, 2.7, 3.11, 3.35], "Si100–H238": [1.48, 1.48, 1.68, 2.03, 2.2, 2.3, 2.4], "Hf236–H239": [2.21, 2.35, 2.74, 2.65, 2.58, 2.71, 2.85], "H238–H239": [2.59, 2.33, 1.07, 0.77, 0.75, 0.75, 0.75]}}}, "hydrogen's_vibrations_in_r²SCAN": {"moving_atoms_with_all_others_held": ["H238", "H239"], "harmonic_modes_per_cm": {"start": [564, 602, 977, 1060, 1558, 2209], "top": ["817i", 689, 852, 983, 1063, 1476], "end": [202, 336, 425, 524, 679, 4253]}, "zero_point_energy_to_add_eV": {"barrier": {"H": -0.118, "D": -0.084}, "reverse_barrier": {"H": -0.084, "D": -0.059}, "reaction_energy": {"H": -0.034, "D": -0.024}}}, "rates": {"about": "Estimates as (kT/h) exp(−barrier/kT), with any zero-point term above, and with no entropy or tunnelling. They are for atoms that already lie as at that end, so the supply of a reactant isn't in them. A barrier under 0.15 eV has none, nor has a path with no top between its ends, or an end that is held or that lies over a dip. The isotope ratio is from the harmonic partition functions of the modes above. An error of 0.1 eV is a factor of 18 at 125 °C, and of 6 at 400 °C.", "forward at 125 °C": {"log10_per_second": {"HSE06": 3.4, "HISS": 1.0, "r²SCAN": 4.4}, "spread_in_decades": 3.4, "rate_over_that_with_D_for_every_moving_H": 3.0}, "forward at 400 °C": {"log10_per_second": {"HSE06": 7.5, "HISS": 6.1, "r²SCAN": 8.1}, "spread_in_decades": 2.0, "rate_over_that_with_D_for_every_moving_H": 2.0}, "reverse at 125 °C": {"log10_per_second": {"HSE06": 4.9, "HISS": 3.3, "r²SCAN": 5.5}, "spread_in_decades": 2.2, "rate_over_that_with_D_for_every_moving_H": 3.6}, "reverse at 400 °C": {"log10_per_second": {"HSE06": 8.4, "HISS": 7.5, "r²SCAN": 8.8}, "spread_in_decades": 1.3, "rate_over_that_with_D_for_every_moving_H": 2.6}}, "electrons_in_HSE06": {"gap of Si, eV": 1.13, "start": {"iao_charges": {"H238": -0.07, "H239": -0.24, "Si100": 0.04, "Si91": -0.08, "Si97": 0.89}}, "top": {"iao_charges": {"H238": 0.03, "H239": -0.18, "Si100": -0.17, "Si91": -0.08, "Si97": 0.88}, "localised orbitals over the valence edge of Si": [{"eV": 0.22, "spin": "both", "filling": 1.0, "largest_shares": {"Si100": 0.16, "H239": 0.12, "Si91": 0.09, "H238": 0.07}}]}, "end": {"iao_charges": {"H238": 0.0, "H239": 0.01, "Si100": -0.36, "Si91": -0.07, "Si97": 0.94}, "localised orbitals over the valence edge of Si": [{"eV": 0.52, "spin": "both", "filling": 1.0, "largest_shares": {"Si100": 0.39}}]}}, "ends_in_HSE06": {"start": [{"atom": "H238", "bonds_angstrom": {"Si100": 1.479}}, {"atom": "H239", "bonds_angstrom": {"Si97": 1.636, "Hf236": 2.211}, "bond_angles_degrees": [89.4]}, {"atom": "Si100", "bonds_angstrom": {"H238": 1.479, "Si91": 2.34, "Si92": 2.356, "Si99": 2.408}, "bond_angles_degrees": [106.2, 107.6, 108.2, 108.3, 112.7, 113.6]}, {"atom": "Si91", "bonds_angstrom": {"Si83": 2.337, "Si100": 2.34, "Si97": 2.345, "Si82": 2.36}, "bond_angles_degrees": [96.7, 101.1, 106.2, 110.6, 117.0, 121.6]}, {"atom": "Si97", "bonds_angstrom": {"H239": 1.636, "O108": 1.682, "O106": 1.762, "Si91": 2.345, "Si94": 2.418}}], "end": [{"atom": "H238", "bonds_angstrom": {"H239": 0.749}}, {"atom": "H239", "bonds_angstrom": {"H238": 0.749}}, {"atom": "Si100", "bonds_angstrom": {"Si91": 2.361, "Si92": 2.367, "Si99": 2.432}, "bond_angles_degrees": [99.8, 100.5, 105.6]}, {"atom": "Si91", "bonds_angstrom": {"Si83": 2.338, "Si100": 2.361, "Si97": 2.366, "Si82": 2.385}, "bond_angles_degrees": [97.9, 106.2, 107.0, 108.4, 113.8, 120.8]}, {"atom": "Si97", "bonds_angstrom": {"O108": 1.659, "O106": 1.728, "Si94": 2.316, "Si91": 2.366}, "bond_angles_degrees": [92.0, 104.1, 106.4, 111.5, 117.6, 121.6]}]}, "near_atoms_in_HSE06_angstrom": {"start": {"H239": [-0.39, 0.17, 0.12], "H238": [1.89, -1.06, 0.21], "Si97": [-0.81, 1.28, -1.02], "O106": [-2.39, 0.58, -0.67], "O108": [-0.72, 2.4, 0.23], "Si100": [1.68, -1.52, -1.18], "O164": [1.34, 1.18, 1.73], "Si91": [0.81, 0.28, -2.39], "Hf236": [-1.93, 1.01, 1.46], "O157": [-1.13, -0.42, 2.61], "Si99": [0.0, -3.24, -1.08], "Si104": [-3.22, -0.71, -1.4], "Hf141": [0.65, 3.15, 1.63], "O110": [-0.36, -3.7, 0.43], "O145": [-0.71, 2.11, 2.99], "Si96": [-1.77, -2.29, -2.34], "O173": [-3.48, -0.21, 1.64], "Hf224": [3.33, 0.86, 1.9], "Si83": [-0.53, -0.98, -3.83], "O192": [3.56, -1.25, 1.79], "Si94": [-1.87, 2.95, -2.41], "O210": [1.18, -1.5, 3.81], "O195": [-2.66, -3.0, 2.08], "Si82": [2.21, 1.73, -3.62], "Hf142": [-2.88, -1.31, 3.39], "O112": [4.65, 0.78, 0.16], "Si92": [3.61, -2.44, -2.18], "Hf146": [-1.12, -4.27, 2.17], "Hf182": [2.99, -2.53, 3.35], "Si86": [-3.2, 1.82, -3.95], "Si84": [2.31, -3.74, -3.7]}, "top, those over 0.1 Å from the start": {"H239": [0.0, 0.0, 0.0], "H238": [0.88, -0.59, 0.12], "O106": [-2.2, 0.42, -0.6], "O108": [-0.69, 2.26, 0.25], "Si100": [1.71, -1.47, -1.05], "Si91": [0.87, 0.21, -2.44], "Hf236": [-2.01, 1.07, 1.5], "Si104": [-3.15, -0.78, -1.37]}, "end, those over 0.1 Å from the start": {"H239": [-0.76, -1.29, 0.62], "H238": [-0.08, -1.05, 0.45], "Si97": [-0.87, 1.43, -1.24], "O106": [-2.11, 0.4, -0.61], "O108": [-0.64, 2.15, 0.23], "Si100": [1.82, -1.45, -0.89], "Si91": [0.84, 0.18, -2.29], "Hf236": [-2.02, 1.09, 1.51], "O157": [-1.2, -0.34, 2.64], "Si99": [0.14, -3.2, -1.06], "Si104": [-3.1, -0.8, -1.39], "Si96": [-1.68, -2.37, -2.35], "Si94": [-1.94, 3.05, -2.51]}}, "other_routes_in_r²SCAN": ["Its top lies 0.04 eV over the given one's."], "run_times": ["r²SCAN relaxation in our DFT code (237 atoms): 120 s on 16 vCPUs (AMD EPYC).", "r²SCAN single point with a search for lower states in our DFT code, 5 runs (236 to 238 atoms): 216 to 1,036 s each on 16 vCPUs (AMD EPYC, Intel Xeon).", "sketches of the reaction's routes from a model of springs: 5 s on 2 vCPUs (Intel Xeon).", "searches for saddles and their ends with a learned potential, and not DFT (238 atoms): 58 s on one shared H100.", "r²SCAN single point in our DFT code, 4 runs (238 atoms): 74 to 146 s each on 16 vCPUs (AMD EPYC, Intel Xeon).", "r²SCAN relaxation of a reaction's end in our DFT code, 9 runs (236 to 238 atoms): 135 to 488 s each on 16 vCPUs (AMD EPYC, Intel Xeon).", "r²SCAN elastic band in our DFT code, 2 runs (238 atoms): 975 to 1,107 s each on 16 vCPUs (AMD EPYC).", "HSE06 relaxation in our DFT code (237 atoms): 712 s on 16 vCPUs (AMD EPYC).", "HSE06 single point with a search for lower states in our DFT code, 4 runs (237 to 238 atoms): 1,194 to 1,782 s each on 32 vCPUs (AMD EPYC, Intel Xeon).", "HSE06 relaxation of a reaction's end in our DFT code, 2 runs (238 atoms): 1,212 to 1,483 s each on 16 vCPUs (AMD EPYC, AMD EPYC 9755).", "HSE06 elastic band in our DFT code (238 atoms): 5,657 s on 32 vCPUs (AMD EPYC 9755).", "HSE06 relaxation of a reaction's end in our DFT code (236 atoms): 35 s on one H200.", "HSE06 single point with a search for lower states in our DFT code (236 atoms): 48 s on one H200.", "HISS single point with a search for lower states in our DFT code, 4 runs (237 to 238 atoms): 1,365 to 3,933 s each on 32 vCPUs (AMD EPYC, Intel Xeon).", "HISS single point with a search for lower states in our DFT code (236 atoms): 64 s on one H200.", "r²SCAN displacements of hydrogen in our DFT code, 3 runs (238 atoms): 561 to 748 s each on 16 vCPUs (AMD EPYC, Intel Xeon, Intel Xeon 6975P-C)."]}